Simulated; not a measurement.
{"formula": "ZnVAsO6", "space_group": "P-31c", "property": "band gap", "method": {"name": "HSE06, without phonons or spin–orbit coupling, but for the values that name the coupling", "program": "dft", "known_error": "In our tests on 25 oxides of early transition metals to which it gave 2 to 4 eV, HSE06 missed the measured gap, mostly an edge of absorption, by 0.4 eV on average, and was usually too wide."}, "notes": ["HSE06's band edges were sought on its k-mesh, at points where the ground state's bands lie at or near their edges, and where its own levels pointed to a narrower gap. So a place that symmetry doesn't fix is usually taken from those bands, and is only rough.", "Coordinates of k are in the reciprocal axes of the conventional cell."], "structure": {"cell": {"a": 4.841, "c": 8.911}, "sites": [["Zn", "2b", 0, 0, 0], ["V", "2c", "1/3", "2/3", 0.25], ["As", "2d", "2/3", "1/3", 0.25], ["O", "12i", 0.0069, 0.3661, 0.6368]], "relaxed_in": "r²SCAN", "starting_structure": "a calculated one from the Alexandria database"}, "values": {"band_gap_eV": 2.72, "gap_type": "indirect", "valence_top_at": "near k = (0.3, 0, 0)", "conduction_bottom_at": "Γ", "least_direct_gap_eV": 2.86, "least_direct_gap_at": "Γ", "band_gap_with_spin_orbit_eV": 2.72}, "ground_state": {"method": "r²SCAN", "program": "dft", "energy_above_hull_meV_per_atom": 81, "band_gap_eV": 1.64, "magnetic_order": "none"}, "notes_on_the_results": {"notes": ["Spin–orbit coupling doesn't change the gap in r²SCAN on this structure, and so is taken not to change HSE06's."]}, "run_times": {"this_property": ["HSE06 single point with band energies (18 atoms, 75 k-points, bands at 4 k-points): 68 s on 16 vCPUs (Intel Xeon).", "r²SCAN+SOC single point with band energies (18 atoms, 75 k-points, with a search for the band edges): 2.1 min on 16 vCPUs (AMD EPYC).", "Together these used 51 vCPU-minutes.", "Of these, the runs added for a study of the band edges with spin–orbit coupling used 33 vCPU-minutes."]}}